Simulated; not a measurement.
{"formula": "ZrIrGa", "space_group": "Pnma", "property": "optical response and colour of a metal", "method": {"name": "r²SCAN", "program": "dft", "known_error": "In our tests on 21 metals, its reflectance near 633 nm missed the measured one by 4 percentage points in the median, but by 19 to 28 in copper, TiN and AuAl₂, and in an earlier test by 38 in VN."}, "notes": ["The spectrum is that of independent particles, without local fields or spin–orbit coupling. The free electrons' damping isn't calculated, but taken as 0.1 eV. The transitions between bands are smeared by 0.1 eV, and their lifetimes, which would smooth peaks and dips, are left out.", "A reflectance is a flat surface's at normal incidence, and the colour is that of its mirror reflection in daylight. They and ε are means over polarisations. The film is free-standing and has that mean ε, and the sunlight is AM1.5G. The sphere is far smaller than the wavelength, and a value for a range is a mean over photon energy. The dip is the lowest clear local minimum from 390 to 750 nm, and its place is only rough.", "The lowest plasmon is taken as the first energy at which ε₁ rises through zero with an ε₂ under 2, or under 5 if that zero is sharp. The strongest peak of energy loss can lie far higher. Over 8 eV ε₁ often grazes zero, so the plasmon can be many eV wide, and another zero could have counted. Its energy hasn't been tested against measurement."], "structure": {"cell": {"a": 6.463, "b": 4.29, "c": 7.459}, "sites": [["Zr", "4c", 0.0133, 0.25, 0.187], ["Ir", "4c", 0.2527, 0.25, 0.8981], ["Ga", "4c", 0.1539, 0.25, 0.5695]], "relaxed_in": "r²SCAN", "starting_structure": "a calculated one from the Alexandria database"}, "values": {"unscreened_plasma_energy_of_free_electrons_eV": 4.06, "least_unscreened_plasma_energy_over_polarisations_eV": 3.25, "polarisation_of_plasmon_and_onset": "along b", "lowest_plasmon_eV": 16.77, "interband_onset_eV": null, "reflectance_percent": {"450 nm": 53, "550 nm": 50, "633 nm": 51, "650 nm": 53}, "permittivity_at_633_nm": {"ε1": 1.6, "ε2": 18}, "dip_in_reflectance": {"wavelength_nm": 590, "reflectance_percent": 49}, "interband_ε2": {"0.5 eV": 59, "0.75 eV": 45, "1 eV": 42, "1.25 eV": 32, "1.5 eV": 25, "2 eV": 17, "3 eV": 17, "5 eV": 11}, "colour_CIELAB": {"L*": 76, "a*": 1, "b*": -2, "C*": 2}, "sunlight_absorbed_by_an_opaque_piece_percent": 42, "daylight_through_a_10_nm_film_percent": 24, "width_of_hyperbolic_range_eV": 0.0, "absorption_of_a_small_sphere_in_water_um2_per_um3": {"400 to 700 nm": 13, "700 to 1350 nm": 5.1}, "mean_interband_ε2_from_800_to_2500_nm": 39}, "ground_state": {"method": "r²SCAN", "program": "dft", "energy_above_hull_meV_per_atom": 21, "magnetic_order": "none"}, "notes_on_the_results": {"notes": ["The free electrons' plasma energy is 4.06 eV (4.3 along a, 4.5 along b and 3.2 along c). The plasmon is given for light polarised along b, where the crystal conducts best. That polarisation's ε₁ first rises through zero at 1.99 eV, but with an ε₂ of 13 that is too damped to count as a plasmon. The lowest zero that is sharp, or has little loss, is the plasmon at 16.77 eV.", "For light polarised along b, the ε₂ of the transitions between bands is already over 1 at 0.3 eV, the lowest energy that is looked at, so no onset is given. A clear window, in which it stays under 1 just above the plasmon, is looked for only where the plasmon lies under 5 eV.", "At 633 nm, by axis, ε is −3.1 + 21i along a, −0.95 + 13i along b and 8.7 + 19i along c. Depending on the polarisation, it reflects 57% along a, 48% along b and 48% along c, a contrast of 9 points.", "The absorption of a small sphere of it in water has no strong, clear peak between 0.5 and 5 eV, but rises to 47 μm² per μm³ by 5 eV. The sphere's plasmon needs ε₁ near −3.5 and a small ε₂.", "From 1.47 eV to 4.81 eV, ε₁ is negative for one polarisation and positive for another, and that is the widest of several such stretches. But to count as hyperbolic it has to be larger in size than ε₂ in both, and no such range is 0.05 eV wide. Within that stretch it comes nearest at 1.67 eV, where ε is −6.8 + 26i along a, −3.7 + 20i along b and 5.1 + 18i along c.", "The remaining notes are on the crystal's structure and ground state.", "The crystal lies 21 meV per atom above another structure of this formula, one built by analogy with a form of ZrRhGa, in space group P-62m."]}, "run_times": {"this_property": ["r²SCAN single point with independent-particle optics (12 atoms, 280 k-points, 140-point k-mesh for the optics, 190 bands, k·p interpolation between the k-points): 2.3 min on 4 vCPUs (Intel Xeon)."]}}